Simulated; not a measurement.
{"formula": "SrMg4Rh2", "space_group": "P4_2/mnm", "property": "orbital make-up of the electronic states", "method": {"name": "r²SCAN, with Löwdin's projections of the states", "program": "our DFT code", "known_error": "In our tests on 61 crystals, our DFT code and VASP agreed within 0.05 eV on a centre and 1 point on a share nine times in ten, but another choice of orbitals often changes a share by 10 to 60% of itself, and typically moves a centre by 0.1 eV, or by 0.3 for an early metal's d and 0.7 for a metal's p."}, "notes": ["Our DFT code projects the states on free atoms' orbitals, made orthogonal by Löwdin's method, and our own script averages over energy, so counts and shares are approximate.", "A shell's centre is the mean energy of the middle 80% of its filled states, over all its element's atoms, and its marks are the means around their 10% and 90% points. Its count includes its share of the bonds, so a formally empty shell has one too.", "Energies are from the Fermi level, and states are counted down to −12 eV. A shell may have gaps between its marks, so its centre is a mean and needn't be a level. Weight in a distant band can pull a mark far out, and the centre too.", "Densities of states are of both spins, and are converged to about 5%, except beside narrow peaks and in dips. Those at the Fermi level are averaged over about 0.1 eV, so beside a steep edge they take in its tail.", "The empty d shell of Sr is projected on for the shares, and not for the counts.", "The d shell of Sr is wide enough to take in part of the neighbours' states, so its weight at the Fermi level can be too high."], "caution": "Some of these results are doubtful; see the notes after them.", "structure": {"cell": {"a": 8.254, "c": 4.296}, "sites": [["Sr", "2a", 0, 0, 0], ["Mg", "8i", 0.1667, 0.5873, 0], ["Rh", "4f", 0.2731, 0.2731, 0]], "relaxed_in": "r²SCAN", "starting_structure": "a calculated one from the Alexandria database"}, "values": {"filled_shells": {"Rh 4d": {"electrons_per_atom": 9.1, "centre_eV": -1.74, "lower_mark_eV": -2.6, "upper_mark_eV": -1.1}}, "states_at_the_fermi_level_per_eV_per_atom": 0.38, "mean_states_per_eV_per_atom_in_ranges_from_the_fermi_level": {"−1.5 to 0 eV": 0.88, "−0.3 to 0 eV": 0.4, "0 to 0.3 eV": 0.42, "0 to 1.5 eV": 0.42}, "shares_at_the_fermi_level_percent": {"Rh 4d": 28, "Sr 4d": 13, "the rest": 60}, "states_at_the_fermi_level_per_eV_per_atom_of_its_element": {"Sr 4d": 0.33, "Rh 4d": 0.36}}, "ground_state": {"method": "r²SCAN", "program": "our DFT code", "energy_above_hull_meV_per_atom": 56, "magnetic_order": "none"}, "notes_on_the_results": {"notes": ["Within 1.5 eV of the Fermi level the density of states, per eV and atom and averaged over about 0.1 eV, is highest (2.87) at −1.40 eV. It stays above half of that from −1.88 to −1.23 eV, which reaches beyond those 1.5 eV. Within 1.5 eV of the Fermi level it is lowest (0.30) at −0.60 eV.", "The rest of the states lies in shells that aren't named, such as most elements' outer s, or in no orbital, as between the atoms. At the Fermi level it is so large that the named shells are a poor description. Most metals' empty p shells aren't projected on, so their neighbours' counts and shares take in part of that weight."]}, "run_times": {"this_property": ["Our DFT code, r²SCAN single point with density of states, 2 runs (14 atoms, 200 k-points, 960-point k-mesh for the density of states): 22 s each on 16 vCPUs (AMD EPYC).", "Of these, the runs added for the analysis of the shells (methods run: r²SCAN) used 5.9 vCPU-minutes.", "Of these, the runs added for the analysis of the Fermi level (methods run: r²SCAN) used 5.9 vCPU-minutes.", "A calculation may also rest on runs that weren't added for it."]}}